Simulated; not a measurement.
{"formula": "Ag2CdGeS4", "space_group": "I-42m", "property": "electric field gradients and quadrupole couplings", "method": {"name": "r²SCAN", "program": "dft", "known_error": "In our tests on 74 crystals, 83 quadrupole couplings of various elements lay typically 10% from the measured ones, and within 25% four times in five, though small ones can be far off."}, "notes": ["The gradients are for atoms at rest. Vzz is the tensor's principal value of largest size. A coupling is the size of eQVzz/h, for the isotope's tabulated quadrupole moment Q (Stone, IAEA, INDC(NDS)-0833, 2021).", "The remaining notes are on the crystal's structure and ground state.", "r²SCAN puts Cu's and Ag's filled d levels too high, so such a compound's gap is typically 0.6 to 1.1 eV too narrow, and can close."], "structure": {"cell": {"a": 5.607, "c": 11.712}, "sites": [["Ag", "4d", 0, 0.5, 0.25], ["Cd", "2a", 0, 0, 0], ["Ge", "2b", 0, 0, 0.5], ["S", "8i", 0.2248, 0.2248, 0.3848]], "relaxed_in": "r²SCAN", "starting_structure": "a calculated one from the Alexandria database"}, "values": {"sites": {"Ag": {"Vzz_1e21_V_per_m2": -4.62, "asymmetry": 0.0}, "Cd": {"Vzz_1e21_V_per_m2": 7.69, "asymmetry": 0.0}, "Ge": {"Vzz_1e21_V_per_m2": -0.042, "asymmetry": 0.0, "isotope": "73Ge", "quadrupole_coupling_size_MHz": 0.199, "highest_NQR_line_MHz": 0.033}, "S": {"Vzz_1e21_V_per_m2": 13.1, "asymmetry": 0.42, "Vzz_axis": "towards a neighbouring Ge", "isotope": "33S", "quadrupole_coupling_size_MHz": 22.0, "highest_NQR_line_MHz": 11.3}}}, "ground_state": {"method": "r²SCAN", "program": "dft", "energy_above_hull_meV_per_atom": 15, "magnetic_order": "none"}, "notes_on_the_results": {"notes": ["By Löwdin's projections, S's p orbital along the axis of Vzz holds 1.36 electrons, and the two across it 1.75 each on average. These counts move charge from anions to cations, so they compare only between sites with like neighbours, and to about 0.03 electron. In our tests such counts followed large changes of a gradient, but not always those of about 10%.", "The remaining notes are on the crystal's structure and ground state.", "The crystal lies 15 meV per atom above another structure of this formula, one from the Materials Project in space group Pna2_1."]}, "run_times": {"this_property": ["r²SCAN single point with electric field gradients (8 atoms, 200 k-points): 8 s on 4 vCPUs (AMD EPYC).", "r²SCAN single point (8 atoms, 200 k-points): 13 s on 4 vCPUs (AMD EPYC).", "Together these used 84 vCPU-seconds."]}}